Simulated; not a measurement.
{"formula": "Rb6SrBr8", "space_group": "R-3", "property": "refractive index and optical absorption", "method": {"name": "r²SCAN+rVV10 by independent particles, moved to HSE06's gap, without excitons, local fields, phonons or spin–orbit coupling", "program": "dft", "known_error": "In our tests on 54 crystals with direct gaps over 1.2 eV, it missed the refractive index measured below the gap by 3% on average, while Abbe numbers were about a quarter too high, and absorption near the edge was often only half the measured."}, "notes": ["The onsets rest on HSE06's gap, which is too narrow in such halides, and leave out excitons, which lower a real edge and so take back part of that error. In our tests on five, that gap lay from 1.5 eV under the measured edge of absorption to 0.3 above it.", "The remaining notes are on the crystal's structure and ground state.", "The gap of a halide in r²SCAN+rVV10 is typically 25 to 35% too narrow, by our tests."], "caution": "Some of these results are doubtful; see the notes after them.", "values": {"refractive_index_at_long_wavelengths": 1.64, "electronic_permittivity": 2.69, "refractive_index_at_589_nm": 1.66, "refractive_index_at_589_nm_by_polarisation": {"across c": 1.66, "along c": 1.67}, "birefringence_at_long_wavelengths": 0.001, "birefringence_at_589_nm": 0.001, "abbe_number": 38, "onset_of_direct_absorption_at_1_per_μm_eV": 5.39, "onset_above_band_gap_eV": 0.04, "onset_of_direct_absorption_at_10_per_μm_eV": 6.25, "direct_absorption_at_589_nm_per_μm": 0, "efficiency_of_an_ideal_solar_cell_0.5_μm_thick_by_direct_absorption_percent": 0.0}, "structure": {"cell": {"a": 9.983, "c": 20}, "sites": [["Rb", "18f", 0.0155, 0.4056, 0.9201], ["Sr", "3a", 0, 0, 0], ["Br", "6c", 0, 0, 0.3415], ["Br", "18f", 0.0083, 0.2548, 0.0855]], "relaxed_in": "r²SCAN+rVV10", "starting_structure": "a calculated one from the Alexandria database"}, "ground_state": {"method": "r²SCAN+rVV10", "program": "dft", "energy_above_hull_meV_per_atom": 26, "magnetic_order": "none"}, "notes_on_the_results": {"notes": ["Every transition is moved up by 0.66 eV, which makes the least direct gap 5.35 eV, as in HSE06. That is also its band gap.", "The transition across r²SCAN+rVV10's least direct gap, at Γ, is allowed: its Kane energy 2|p|²/m is 3.30 eV, as a mean over polarisations (4.9 across c and 0.00 along c). That is summed over the 2 transitions within about 0.03 eV of the lowest.", "Some polarisation reaches 1 per μm at 5.37 eV, and at 5.58 eV all of them do, a spread of 0.21 eV. By axis, it is first reached at 5.37 eV across c and 5.58 eV along c.", "Up to 12 eV, the mean ε₂, smoothed by 0.1 eV, has peaks of 0.79 at 6.4 eV, 3.8 at 7.8 eV and 4.4 at 8.6 eV.", "Spin–orbit coupling, which is left out, narrows the least direct gap by 0.16 eV, and may move the onsets by as much."]}, "run_times": {"this_property": ["HSE06 single point with band energies (15 atoms, 16 k-points, bands at 3 k-points): 27 s on 16 vCPUs (Intel Xeon).", "r²SCAN+rVV10 single point with independent-particle optics (15 atoms, 50 k-points, 162 bands, k·p interpolation between the k-points): 69 s on 4 vCPUs (Intel Xeon).", "r²SCAN+rVV10 single point with independent-particle optics (15 atoms, 50 k-points, 1 k-point for the optics, 56 empty bands): 52 s on 4 vCPUs (Intel Xeon).", "Together these used 15 vCPU-minutes."]}}